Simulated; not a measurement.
{"formula": "Rb2NaCrO4", "space_group": "P2_1", "property": "relaxed structure and formation energy", "method": {"name": "r²SCAN+U (U = 1 eV on Cr)", "program": "dft", "known_error": "On oxides and halides with a U in our tests, it missed measured formation enthalpies by 0.03 eV per atom and volumes by 1% on average. Its competing phases and elements may have used any of our builds. Put on one zero, their energies agreed within 0.13 meV per atom in nine of ten, but about one magnetic run in fifty ended in another state."}, "notes": ["A learned potential took the relaxation's first steps, and DFT finished it. No distortion of lower symmetry was looked for, except any that an order of spins or orbitals brings, so the crystal may be unstable against one.", "The hull is built from a list of measured and predicted phases of these elements, in the same method. Most of those were relaxed by a learned potential and then loosely by DFT, which in a few left the potential's cell as it was.", "The energies of the metals with a U, and of O₂, F₂ and Cl₂, each have a shift that is fitted to measured formation enthalpies.", "A label such as Rb1 counts that element's sites, in the structure's order.", "The formation energy is relative to bcc Rb, bcc Na, Cr's fitted energy and O₂'s fitted energy.", "r²SCAN+U can choose the wrong magnetic order, or give one to a crystal that really has none.", "With a U, an order of the d orbitals can distort a crystal far more than it really does."], "caution": "Some of these results are doubtful; see the notes after them.", "structure": {"cell": {"a": 5.912, "b": 5.983, "c": 7.895, "beta": 92.78}, "sites": [["Rb", "2a", 0.1292, 0, 0.1744], ["Rb", "2a", 0.3062, 0.5029, 0.5138], ["Na", "2a", 0.382, 0.5012, 0.0295], ["Cr", "2a", 0.1984, 0.0024, 0.7442], ["O", "2a", 0.07, 0.4974, 0.1865], ["O", "2a", 0.2002, 0.0109, 0.53], ["O", "2a", 0.3361, 0.7737, 0.8271], ["O", "2a", 0.3414, 0.2322, 0.8214]], "relaxed_in": "r²SCAN+U (U = 1 eV on Cr)", "before_relaxation": {"source": "a guess, made by putting other elements into another crystal's structure, and relaxing or resizing it with learned potentials", "space_group": "P2_1/m", "cell": {"a": 5.937, "b": 5.984, "c": 7.881, "beta": 92.73}, "sites": [["Rb", "2e", 0.1245, 0.25, 0.1733], ["Rb", "2e", 0.6926, 0.25, 0.483], ["Na", "2e", 0.614, 0.25, 0.9688], ["Cr", "2e", 0.1933, 0.25, 0.7448], ["O", "2e", 0.199, 0.25, 0.5296], ["O", "2e", 0.9229, 0.25, 0.809], ["O", "4f", 0.3318, 0.0215, 0.8284]]}}, "values": {"formation_energy_eV_per_atom": -2.0, "energy_above_hull_meV_per_atom": 0, "band_gap_eV": 0.67, "gap_is_direct": false, "least_direct_gap_eV": 0.75, "density_g_per_cm3": 3.69, "volume_Å3_per_atom": 17.43, "magnetic_order": "ferromagnetic", "kind_of_order_is_decided_in_this_method": false, "net_moment_μB_per_formula_unit": 1.0, "dimensions_of_bonding": 3, "is_polar": true, "nearest_neighbours_Å": {"Cr–O": 1.69, "Na–O": 2.27, "Rb–O": 2.82}, "neighbours": {"Rb1": "10 O at 2.82 to 3.56 Å, 4 Na at 3.35 to 3.56 Å and 1 Cr at 3.44 Å [2 more O at 4.27 to 4.36 Å]", "Rb2": "7 O at 2.88 to 3.11 Å [2 more O at 3.71 to 3.76 Å]", "Na": "5 O at 2.27 to 2.40 Å [NaO₅ square pyramid]", "Cr": "4 O (1 at 1.69, 1 at 1.70 and 2 at 1.71 Å) [CrO₄ tetrahedron]", "O1": "1 Cr at 1.70 Å, 1 Na at 2.27 Å and 4 Rb (1 at 2.88, 1 at 3.00 and 2 at 3.03 Å)", "O2": "1 Cr at 1.69 Å and 5 Rb at 2.82 to 3.11 Å", "O3 and O4": "1 Cr at 1.71 Å, 2 Na at 2.29 to 2.40 Å and 4 Rb at 2.92 to 3.56 Å"}, "shortest_distances_of_other_pairs_Å": {"Na–Cr": 2.99, "Na–Na": 3.34, "Rb–Rb": 3.65}, "lowest_mixture_of_other_formulas": [{"formula": "Rb3CrO4", "space_group": "Pnma", "share_of_atoms": 0.5, "formation_energy_eV_per_atom": -1.977, "structure_is_from": "Alexandria"}, {"formula": "Na4CrO4", "space_group": "P-1", "share_of_atoms": 0.281, "formation_energy_eV_per_atom": -1.9, "structure_is_from": "the Materials Project"}, {"formula": "Rb2CrO4", "space_group": "Pnma", "share_of_atoms": 0.219, "formation_energy_eV_per_atom": -2.085, "structure_is_from": "the Materials Project"}], "energy_above_that_mixture_meV_per_atom": -21}, "notes_on_the_results": {"notes": ["The crystal's relaxation began in space group P2_1/m with 16 atoms in the primitive cell, and didn't keep that symmetry.", "Through its 5 O, Na shares edges with 2 Na and 1 Cr, and corners with 3 Cr. Through its 4 O, Cr shares an edge with 1 Na, and corners with 3 Na. That count leaves out Rb.", "No other structure of this formula was found to lie lower.", "The magnetic order is undecided, since the lowest states are too close to rank with confidence.", "Occupations of the d shells' natural orbitals, out of 1 for each spin, with U = 1 eV on Cr: Cr, majority 0.96, 0.43 × 2, 0.42, 0.38 and minority 0.39, 0.38, 0.37, 0.34, 0.27.", "The electrons with a U may settle in several states, and this is the lowest that a search found in this cell. The orbitals with a U have less symmetry than the starting structure, and the atoms were free to follow.", "The band gap is indirect, from the zone-boundary point k = (0, 0, 0.5) to a point near k = (0.5, 0.28, 0.02). Both edges of the gap belong to the majority spin. The least direct gap within one spin lies at a point near k = (0.4, 0.36, 0.43). Here k is in the reciprocal axes of the conventional cell.", "In our tests on oxides of tetravalent or pentavalent Cr, so narrow a gap in r²SCAN with a U was typically a quarter of HSE06's. So it may be several times too narrow, though the only one that we could set against measurement was too wide."]}, "run_times": {"relaxation_and_ground_state": ["The learned potential PET-OMat, first guess at the structure, which DFT may not use (16 atoms): 15 s on 4 vCPUs (Intel Xeon).", "r²SCAN+U single point, 7 runs (16 atoms): from 21 s to 45 s (both of those: 36 k-points, spin-polarised) on 4 vCPUs (Intel Xeon), summing to 3.5 min.", "r²SCAN+U single point, 15 runs (spin-polarised): from 9 s (16 atoms, 72 k-points, light settings) to 51 s (32 atoms, 40 k-points, light settings) on 16 vCPUs, summing to 6.6 min.", "r²SCAN+U search for the lowest filling of the orbitals, 3 runs (16 atoms, spin-polarised, light settings): from 23 s to 4.0 min (both of those: 12 k-points) on 4 vCPUs, summing to 7.2 min.", "r²SCAN+U relaxation, 6 runs (spin-polarised): from 13 s (16 atoms, 72 k-points, 2 steps) to 92 s (32 atoms, 80 k-points, 2 steps) on 16 vCPUs, summing to 4.5 min.", "r²SCAN+U single point with band energies, 2 runs (16 atoms, 160 k-points, spin-polarised): 49 s (bands at 56 k-points) and 80 s (bands at 164 k-points) on 16 vCPUs (Intel Xeon).", "Together these used 4.3 vCPU-hours."]}}